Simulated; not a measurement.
{"material": "amorphous SiO₂/largely crystalline HfO₂ with an oxide layer of 75% Dy and 25% Tl", "family": "dipole layers between amorphous silica and largely crystalline hafnia", "design": {"dopant": "Tl", "codopant": "Dy", "share": 75}, "added_cations_1e14_per_cm2": {"Dy": 5.44, "Tl": 1.81}, "method": "Learned potentials made this structure. NEP89 quenched the two films, and PET-MAD relaxed them, and then, with every mass set to 25 u, melted the middle of the stack at 5000 K, held it at 3200 K for 4.5 ps, cooled it to 1400 K in 9 ps and then to 100 K, and relaxed it. r²SCAN in our DFT code at 500 eV (PAW, Γ point, dipole correction) then relaxed it for up to 12 steps, towards 0.12 eV/Å. Atoms tagged 0 stayed where the potentials put them, and those tagged 2 moved as one body. The undoped stacks' and crystalline oxides' values were calculated beforehand in our DFT code, with the same PAW files. A threshold shift is the vacuum step of a blank, which is the same stack with a layer of HfO₂, less this stack's. The learned potential is poor for open 4f shells, so it melted Y in place of Dy, and only the DFT relaxation tells the two apart. There Dy is trivalent, with its 4f electrons held in the core, so their levels are left out of the gap.", "check_against_measurements": "This method missed its check: for six elements, differences between mean shifts were 0.32 V off, where 0.25 was allowed and predicting no change gives 0.44. That supports a large change's direction, and not its size. The other quantities are unchecked. Measured with Dy alone, in other stacks: about −0.25 V from a 1 nm cap, of which an unknown share reached the interface (Van Elshocht et al., Journal of Vacuum Science and Technology B 27, 209, 2009). No measured shift was compared for Tl.", "limits": "There is no silicon channel, gate metal or fixed charge, and the layer was put at the interface by hand. The potentials have no explicit long-range electrostatics. PET-MAD's energies favour large dipoles more than r²SCAN's do, so it probably exaggerates differences between layers. The slab's free faces can set its gap. The melt's height is fixed by an assumed volume for each oxide, which the added thickness mostly repeats.", "note": "This is one small glass. Its step scatters from glass to glass by 0.6 to 1.2 V, depending on the layer, so only the mean of many is a prediction. A state's shares are as our DFT code divides it among the atoms, and another division would give other shares.", "caution": "Some of these results are doubtful; see the notes after them.", "zero_of_the_shifts": "The blank only adds HfO₂ to HfO₂, which should shift nothing, yet its vacuum step lies 0.26 ± 0.05 V from that of the stack with no layer, for an unknown cause. So the zero of these shifts is unsure by about that much, and those from the blank were mostly more negative than the measured ones.", "threshold_shift_of_all_cells_V": {"mean": -0.504, "standard_error": 0.078, "cells": 124, "mean_from_the_stack_with_no_layer": -0.222}, "r2SCAN": {"vacuum_step_hafnia_less_silica_eV": -1.223, "slab_gap_eV": 4.255, "highest_filled_state_shares": {"Si": 0.0, "O": 0.87, "Hf": 0.03, "Dy": 0.02, "Tl": 0.07}, "lowest_empty_state_shares": {"Si": 0.01, "O": 0.4, "Hf": 0.06, "Dy": 0.04, "Tl": 0.49}, "threshold_shift_V": 0.372, "largest_force_left_eV_per_angstrom": 0.077, "dopants": {"Dy": {"effective_coordination_number": 5.79, "oxygen_bond_angstrom": 2.271, "share_of_its_oxygens_on_Si": 0.29, "share_of_its_oxygens_on_Hf": 0.76}, "Tl": {"effective_coordination_number": 2.59, "oxygen_bond_angstrom": 2.673, "share_of_its_oxygens_on_Si": 0.33, "share_of_its_oxygens_on_Hf": 0.67}}, "Si_O_Si_bridges": 42, "oxygens_on_one_Si": 12, "O_O_bonds": 0}, "structure_from_the_learned_potentials": {"cell_angstrom": [10.5, 10.5, 29.0], "elements": "Si O Si O O O O O O Si O O O O Si Si O Si O Si O O O O Si O Si Si O O Si O O Si Si Si O O O Si O Si O O O Si Si Si Si O O O O O O O O O O O Si Si O O Si O O Si O O O O O O O Hf Hf O O Hf O O O Hf O O Hf O Hf O O Hf O Hf O O Hf Hf O O Hf O O Hf O O O O Hf Hf Hf O O O O O Hf O Hf O O O O O O O O Hf Hf O O O Hf Hf Hf O O O O O O Hf Hf O Dy O O O O Dy Dy Tl Dy O O Dy O O Tl O Dy O", "tags": "000101000011010100011110011110011111011001010010000110010001110111100011112121111121212121212111112212112121222211122122222112111221221212221222111111111111111111", "positions_angstrom": [[9.522, 5.212, 6.322], [1.116, 10.161, 7.532], [8.882, 2.516, 6.315], [8.787, 1.22, 10.256], [2.77, 6.05, 5.489], [10.294, 2.522, 14.483], [8.828, 3.955, 5.538], [6.67, 3.954, 8.888], [2.35, 8.626, 5.607], [1.227, 9.735, 5.943], [5.394, 7.0, 14.593], [6.021, 3.334, 13.489], [7.623, 1.512, 6.048], [4.214, 8.318, 9.891], [9.323, 7.994, 6.262], [3.402, 4.57, 9.079], [2.025, 3.406, 5.227], [4.542, 7.228, 8.772], [2.175, 1.933, 7.278], [9.538, 1.747, 13.244], [6.813, 9.964, 10.509], [0.678, 1.121, 9.597], [0.108, 1.68, 12.047], [5.944, 7.46, 7.954], [6.15, 8.318, 6.574], [4.018, 10.249, 11.257], [6.365, 7.64, 13.451], [0.053, 8.044, 9.326], [3.028, 0.265, 9.064], [8.635, 5.38, 7.69], [1.447, 2.0, 5.82], [6.117, 0.792, 12.709], [6.129, 2.416, 10.835], [5.602, 10.066, 11.646], [0.639, 5.041, 10.608], [10.223, 2.002, 10.506], [1.71, 0.561, 5.1], [4.16, 3.164, 9.373], [1.523, 4.312, 16.446], [3.375, 7.465, 6.058], [9.518, 6.581, 5.479], [6.594, 2.351, 12.372], [7.717, 8.217, 6.154], [4.502, 5.738, 9.334], [3.365, 7.484, 7.683], [2.111, 4.739, 6.203], [3.084, 9.486, 10.04], [8.258, 4.146, 8.665], [6.875, 0.624, 7.214], [3.033, 4.495, 7.499], [9.944, 7.774, 7.768], [5.568, 8.922, 12.791], [0.228, 3.491, 10.116], [5.924, 9.937, 6.666], [8.842, 2.826, 7.913], [9.369, 9.055, 9.942], [4.935, 7.755, 5.602], [0.576, 4.932, 6.702], [10.242, 9.147, 5.573], [1.558, 8.726, 9.868], [8.267, 10.261, 9.702], [5.722, 2.733, 9.287], [5.98, 1.523, 8.206], [0.105, 6.513, 9.954], [1.526, 4.814, 17.987], [8.603, 4.539, 10.17], [6.928, 6.775, 12.258], [1.67, 0.915, 8.43], [10.326, 1.927, 5.943], [8.086, 10.448, 8.059], [2.2, 4.948, 10.099], [9.078, 0.402, 14.007], [4.578, 3.593, 19.194], [1.501, 3.49, 19.029], [1.442, 4.654, 23.896], [8.207, 10.426, 18.636], [8.447, 6.099, 22.366], [0.092, 5.593, 18.287], [0.507, 10.237, 16.232], [10.444, 7.42, 19.632], [6.631, 1.222, 18.229], [3.298, 1.109, 18.023], [6.69, 2.264, 21.89], [10.217, 2.405, 19.751], [1.435, 2.211, 23.833], [5.104, 3.776, 16.254], [3.191, 3.506, 23.472], [1.476, 6.173, 20.301], [6.692, 3.513, 23.476], [6.695, 5.049, 19.027], [4.945, 9.905, 23.892], [3.22, 2.239, 19.716], [10.189, 7.506, 21.875], [3.046, 7.353, 19.7], [6.666, 9.115, 19.047], [9.722, 9.26, 19.081], [9.609, 1.246, 16.01], [5.0, 10.415, 18.231], [6.695, 10.233, 22.079], [8.448, 9.911, 23.89], [8.557, 5.18, 17.978], [3.195, 4.977, 22.08], [8.512, 1.158, 20.251], [6.603, 7.158, 19.696], [10.191, 10.232, 22.069], [8.794, 3.705, 19.429], [3.19, 2.256, 21.884], [5.356, 7.048, 17.96], [4.945, 0.848, 22.37], [10.195, 8.76, 23.458], [1.443, 0.845, 22.358], [10.184, 2.26, 21.879], [4.837, 6.476, 20.339], [0.029, 7.022, 15.135], [8.523, 6.551, 20.125], [8.443, 2.218, 23.842], [4.945, 6.096, 22.369], [9.88, 1.372, 18.042], [3.196, 8.759, 23.462], [6.705, 7.512, 21.884], [3.198, 7.505, 21.88], [3.197, 10.229, 22.072], [4.939, 4.657, 23.9], [3.603, 9.025, 18.678], [8.618, 7.254, 17.481], [1.444, 7.463, 23.828], [1.521, 8.658, 20.15], [5.018, 5.028, 17.795], [10.093, 8.356, 16.439], [8.454, 7.468, 23.841], [6.694, 4.984, 22.087], [4.835, 1.043, 20.206], [8.443, 0.852, 22.364], [1.444, 6.091, 22.362], [7.043, 3.839, 15.288], [4.938, 2.214, 23.846], [1.426, 1.144, 20.178], [4.95, 7.464, 23.839], [8.444, 4.662, 23.897], [10.194, 4.978, 22.076], [8.423, 9.989, 16.578], [6.7, 8.761, 23.468], [10.19, 3.508, 23.468], [1.446, 9.905, 23.883], [8.446, 5.352, 12.072], [1.008, 7.956, 17.751], [0.213, 5.145, 12.178], [6.916, 5.435, 16.59], [7.626, 1.922, 15.576], [6.678, 2.798, 19.757], [6.677, 7.668, 16.365], [3.223, 2.473, 15.466], [6.904, 0.002, 14.784], [8.356, 4.855, 14.153], [9.032, 3.926, 16.522], [1.499, 10.063, 18.472], [5.484, 9.766, 16.366], [7.501, 8.392, 14.405], [3.186, 8.007, 15.235], [2.946, 5.692, 18.189], [10.425, 4.849, 14.917], [8.234, 2.511, 12.555]]}, "structure_after_r2SCAN": {"cell_angstrom": [10.5, 10.5, 29.0], "elements": "Si O Si O O O O O O Si O O O O Si Si O Si O Si O O O O Si O Si Si O O Si O O Si Si Si O O O Si O Si O O O Si Si Si Si O O O O O O O O O O O Si Si O O Si O O Si O O O O O O O Hf Hf O O Hf O O O Hf O O Hf O Hf O O Hf O Hf O O Hf Hf O O Hf O O Hf O O O O Hf Hf Hf O O O O O Hf O Hf O O O O O O O O Hf Hf O O O Hf Hf Hf O O O O O O Hf Hf O Dy O O O O Dy Dy Tl Dy O O Dy O O Tl O Dy O", "tags": "000101000011010100011110011110011111011001010010000110010001110111100011112121111121212121212111112212112121222211122122222112111221221212221222111111111111111111", "positions_angstrom": [[9.522, 5.212, 6.322], [1.116, 10.161, 7.532], [8.882, 2.516, 6.315], [8.759, 1.223, 10.228], [2.77, 6.05, 5.489], [10.242, 2.397, 14.42], [8.828, 3.955, 5.538], [6.67, 3.954, 8.888], [2.35, 8.626, 5.607], [1.227, 9.735, 5.943], [5.356, 6.934, 14.51], [5.988, 3.369, 13.388], [7.623, 1.512, 6.048], [4.202, 8.32, 9.883], [9.323, 7.994, 6.262], [3.4, 4.578, 9.076], [2.025, 3.406, 5.227], [4.542, 7.228, 8.772], [2.175, 1.933, 7.278], [9.493, 1.646, 13.172], [6.788, 9.961, 10.501], [0.632, 1.106, 9.553], [0.086, 1.641, 11.993], [5.944, 7.46, 7.954], [6.15, 8.318, 6.574], [3.974, 10.207, 11.291], [6.334, 7.578, 13.39], [0.033, 8.045, 9.335], [3.016, 0.263, 9.086], [8.635, 5.38, 7.69], [1.447, 2.0, 5.82], [6.05, 0.807, 12.68], [6.114, 2.379, 10.792], [5.577, 10.068, 11.641], [0.633, 5.027, 10.596], [10.2, 2.003, 10.465], [1.71, 0.561, 5.1], [4.154, 3.172, 9.36], [1.475, 4.134, 16.328], [3.375, 7.465, 6.058], [9.518, 6.581, 5.479], [6.567, 2.342, 12.325], [7.717, 8.217, 6.154], [4.502, 5.742, 9.338], [3.365, 7.484, 7.683], [2.111, 4.739, 6.203], [3.06, 9.473, 10.05], [8.258, 4.146, 8.665], [6.875, 0.624, 7.214], [3.033, 4.495, 7.499], [9.944, 7.774, 7.768], [5.619, 8.962, 12.827], [0.26, 3.476, 10.083], [5.924, 9.937, 6.666], [8.842, 2.826, 7.913], [9.345, 9.049, 9.949], [4.935, 7.755, 5.602], [0.576, 4.932, 6.702], [10.242, 9.147, 5.573], [1.541, 8.721, 9.886], [8.247, 10.258, 9.7], [5.713, 2.737, 9.269], [5.98, 1.523, 8.206], [0.072, 6.516, 9.976], [1.46, 4.666, 17.859], [8.627, 4.495, 10.176], [6.827, 6.768, 12.131], [1.67, 0.915, 8.43], [10.326, 1.927, 5.943], [8.086, 10.448, 8.059], [2.193, 4.973, 10.08], [9.028, 0.273, 13.879], [4.51, 3.449, 19.054], [1.435, 3.356, 18.912], [1.367, 4.525, 23.756], [8.139, 10.287, 18.513], [8.373, 5.97, 22.226], [0.033, 5.452, 18.133], [0.437, 10.103, 16.108], [10.362, 7.296, 19.485], [6.565, 1.081, 18.106], [3.228, 0.984, 17.886], [6.616, 2.134, 21.75], [10.149, 2.267, 19.628], [1.361, 2.081, 23.694], [5.083, 3.632, 16.15], [3.116, 3.377, 23.333], [1.403, 6.046, 20.155], [6.617, 3.384, 23.337], [6.625, 4.926, 18.901], [4.87, 9.775, 23.753], [3.149, 2.103, 19.579], [10.114, 7.377, 21.735], [2.974, 7.223, 19.559], [6.601, 8.962, 18.888], [9.654, 9.149, 19.003], [9.543, 1.111, 15.91], [4.92, 10.288, 18.11], [6.62, 10.104, 21.94], [8.373, 9.782, 23.751], [8.496, 5.054, 17.854], [3.12, 4.848, 21.941], [8.429, 1.037, 20.115], [6.525, 7.008, 19.571], [10.117, 10.103, 21.929], [8.73, 3.563, 19.272], [3.115, 2.127, 21.745], [5.258, 6.916, 17.838], [4.871, 0.718, 22.231], [10.12, 8.631, 23.319], [1.368, 0.715, 22.218], [10.109, 2.131, 21.739], [4.759, 6.334, 20.204], [0.003, 6.885, 14.997], [8.453, 6.413, 19.993], [8.369, 2.089, 23.702], [4.871, 5.966, 22.23], [9.826, 1.235, 17.922], [3.122, 8.629, 23.323], [6.631, 7.382, 21.744], [3.124, 7.375, 21.74], [3.122, 10.1, 21.932], [4.864, 4.527, 23.761], [3.518, 8.896, 18.524], [8.582, 7.136, 17.371], [1.37, 7.334, 23.688], [1.456, 8.524, 20.005], [4.947, 4.897, 17.672], [10.023, 8.222, 16.271], [8.38, 7.338, 23.701], [6.62, 4.855, 21.947], [4.763, 0.901, 20.066], [8.368, 0.722, 22.224], [1.37, 5.961, 22.222], [7.02, 3.751, 15.179], [4.863, 2.084, 23.707], [1.355, 1.01, 20.042], [4.876, 7.335, 23.699], [8.37, 4.532, 23.758], [10.119, 4.848, 21.937], [8.352, 9.861, 16.453], [6.626, 8.632, 23.329], [10.116, 3.378, 23.329], [1.371, 9.775, 23.744], [8.467, 5.466, 12.024], [0.903, 7.829, 17.611], [0.227, 5.112, 12.167], [6.865, 5.342, 16.476], [7.559, 1.807, 15.438], [6.618, 2.662, 19.62], [6.624, 7.578, 16.297], [3.191, 2.349, 15.341], [6.858, -0.132, 14.661], [8.335, 4.794, 14.035], [8.965, 3.812, 16.389], [1.41, 9.937, 18.328], [5.417, 9.641, 16.243], [7.522, 8.242, 14.339], [3.195, 8.017, 15.232], [2.872, 5.549, 18.051], [10.413, 4.722, 14.796], [8.198, 2.432, 12.522]]}, "notes_on_the_results": {"known_limit": "Where our DFT code holds a lanthanide's 4f shell in the core, it uses pslibrary's PAW files with an added f projector. That projector was set by agreement with VASP, so a repeat in VASP isn't wholly independent. "}, "run_times": ["melt and quench of 2 cells with the learned potential PET-MAD, 64 runs (162 atoms): 2,609 to 7,715 s each on 4 vCPUs (AMD EPYC, Intel Xeon).", "r²SCAN relaxation in our DFT code, 124 runs (162 atoms): 99 to 851 s each on 16 vCPUs (AMD EPYC, Intel Xeon).", "HSE06 single point in our DFT code, 4 runs (162 atoms): 441 to 795 s each on 16 vCPUs (AMD EPYC, Intel Xeon)."]}